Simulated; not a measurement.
{"formula": "Ti2GaC", "space_group": "R3m", "property": "plasma frequency and Fermi velocity", "method": {"name": "r²SCAN", "program": "The DFT code and BoltzTraP2 26.3.1", "known_error": "In our tests on 28 metals, its plasma frequencies missed the measured ones by 13% in the median and were mostly too high, most of all in the magnets Fe and FeSn, at 1.7 and 2.6 times the measured."}, "notes": ["BoltzTraP2 interpolated the bands from 438 irreducible k-points. The sums over the Fermi surface are at 300 K, without spin–orbit coupling. The plasma frequency is Drude's, unscreened. All electrons are taken to have one mean free path λ, which isn't calculated. Correlations that make electrons heavier are left out."], "caution": "The crystal's structure or ground state is in some doubt; see the notes after the results.", "structure": {"cell": {"a": 3.059, "c": 20.191}, "sites": [["Ti", "3a", 0, 0, 0], ["Ti", "3a", 0, 0, 0.22], ["Ga", "3a", 0, 0, 0.4434], ["C", "3a", 0, 0, 0.6112]], "relaxed_in": "r²SCAN", "starting_structure": "a calculated one from the Alexandria database"}, "values": {"plasma_frequency_eV": 3.76, "rms_fermi_velocity_1e5_m_per_s": 5.28, "resistivity_times_mean_free_path_1e-16_ohm_m2": 18.7, "lowest_plasma_frequency_eV": 1.43, "highest_plasma_frequency_eV": 4.5, "resistivity_times_mean_free_path_along_best_axis_1e-16_ohm_m2": 13.2, "resistivity_times_mean_free_path_along_worst_axis_1e-16_ohm_m2": 124}, "ground_state": {"method": "r²SCAN", "program": "dft", "energy_above_hull_meV_per_atom": 34, "magnetic_order": "none"}, "notes_on_the_results": {"notes": ["The plasma frequency is 4.50 eV in the ab plane and 1.43 along c, with a root mean square of 3.76. On their own k-mesh, these sums have 0.27 states per eV and atom at the Fermi level.", "The resistivity times λ is 13.2 × 10⁻¹⁶ Ω m² in the ab plane and 124 along c, with a harmonic mean of 18.7.", "The remaining notes are on the crystal's structure and ground state.", "The crystal lies 34 meV per atom above another structure of this formula, one from the Materials Project in space group P6_3/mmc."]}, "run_times": {"this_property": ["r²SCAN single point with band energies, 3 runs (4 atoms, 1,024 k-points): from 11 s (bands at 144 k-points) to 15 s (bands at 320 k-points) on 4 vCPUs (AMD EPYC), summing to 39 s.", "BoltzTraP2, band interpolation and Boltzmann transport, 2 runs (4 atoms, 3 bands): 5 s (144 irreducible k-points) and 5 s (438 irreducible k-points) on 4 vCPUs (AMD EPYC).", "Together these used 3.3 vCPU-minutes."]}}